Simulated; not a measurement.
{"formula": "ZnNiF4", "space_group": "Cmmm", "property": "electric field gradients and quadrupole couplings", "method": {"name": "r²SCAN+U (U = 2.4 eV on Ni)", "program": "our DFT code", "known_error": "In our tests on 74 crystals, none a known magnet or with a U, 83 quadrupole couplings lay typically 10% from the measured ones, but small ones can be far off, and in four salts with nearly degenerate d orbitals Fe's Mössbauer splittings were mostly 1.6 to 3 times too large."}, "notes": ["The gradients are for atoms at rest. Vzz is the tensor's principal value of largest size. A coupling is the size of eQVzz/h, for the isotope's tabulated quadrupole moment Q (Stone, IAEA, INDC(NDS)-0833, 2021). A site's number counts its element's sites in the structure's order.", "The gradient at Ni is less sure than the known error says. In our repeats of gradients over 0.3 × 10²¹ V/m² that passed our other checks, our DFT code's and VASP's sizes differed by over a quarter at 17 of 48 sites of Ni and 12 of 44 of Ir, against 4% of all others.", "The gradients are those of the magnetic state, whose order, uneven filling of the orbitals or slight distortion can give a site a gradient or an asymmetry that the structure's symmetry forbids. Where it makes a site's atoms differ, the largest is given. An NQR line leaves out the hyperfine field of that order, which would split it.", "The remaining notes are on the crystal's structure and ground state.", "In our tests on five chlorides and bromides, the gap in r²SCAN with a U was up to 1.5 eV too narrow. We have tested no fluoride, whose gap may be several eV too narrow.", "r²SCAN+U can choose the wrong magnetic order, or give one to a crystal that really has none."], "values": {"sites": {"Zn": {"Vzz_1e21_V_per_m2": 1.65, "asymmetry": 0.29, "Vzz_axis": "along b", "isotope": "67Zn", "quadrupole_coupling_size_MHz": 4.87, "highest_NQR_line_MHz": 1.44}, "Ni": {"Vzz_1e21_V_per_m2": -1.18, "asymmetry": 0.29, "isotope": "61Ni", "quadrupole_coupling_size_MHz": 4.63, "highest_NQR_line_MHz": 2.35}, "F1": {"Vzz_1e21_V_per_m2": -9.04, "asymmetry": 0.26}, "F2": {"Vzz_1e21_V_per_m2": -8.73, "asymmetry": 0.49}}}, "structure": {"cell": {"a": 6.63, "b": 6.62, "c": 3.101}, "sites": [["Zn", "2a", 0, 0, 0], ["Ni", "2c", 0.5, 0, 0.5], ["F", "4g", 0.3048, 0, 0], ["F", "4j", 0, 0.1981, 0.5]], "relaxed_in": "r²SCAN+U (U = 2.4 eV on Ni)", "starting_structure": "a calculated one from the Open Quantum Materials Database"}, "ground_state": {"method": "r²SCAN+U", "program": "our DFT code", "energy_above_hull_meV_per_atom": 2, "magnetic_order": "antiferromagnetic"}, "run_times": {"this_property": ["Our DFT code, r²SCAN+U single point with electric field gradients (12 atoms, 256 k-points, spin-polarised): 16 s on 16 vCPUs (AMD EPYC)."]}}